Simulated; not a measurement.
{"formula": "SrPt6Ga12", "space_group": "R-3m", "property": "optical response and colour of a metal", "method": {"name": "r²SCAN", "program": "dft", "known_error": "In our tests on 21 metals, its reflectance near 633 nm missed the measured one by 4 percentage points in the median, but by 19 to 28 in copper, TiN and AuAl₂, and in an earlier test by 38 in VN."}, "notes": ["The spectrum is that of independent particles, without local fields or spin–orbit coupling. The free electrons' damping isn't calculated, but taken as 0.1 eV. The transitions between bands are smeared by 0.1 eV, and their lifetimes, which would smooth peaks and dips, are left out.", "A reflectance is a flat surface's at normal incidence, and the colour is that of its mirror reflection in daylight. They and ε are means over polarisations. The film is free-standing and has that mean ε, and the sunlight is AM1.5G. The sphere is far smaller than the wavelength, and a value for a range is a mean over photon energy.", "The lowest plasmon is taken as the first energy at which ε₁ rises through zero with an ε₂ under 2, or under 5 if that zero is sharp. The strongest peak of energy loss can lie far higher. Over 8 eV ε₁ often grazes zero, so the plasmon can be many eV wide, and another zero could have counted. Its energy hasn't been tested against measurement."], "structure": {"cell": {"a": 11.344, "c": 8.825}, "sites": [["Sr", "3a", 0, 0, 0], ["Pt", "18h", 0.1434, 0.8566, 0.5733], ["Ga", "18g", 0.3887, 0, 0.5], ["Ga", "18h", 0.0852, 0.9148, 0.316]], "relaxed_in": "r²SCAN", "starting_structure": "a calculated one from the Alexandria database"}, "values": {"unscreened_plasma_energy_of_free_electrons_eV": 2.14, "polarisation_of_plasmon_and_onset": "none, as they are those of the mean ε", "lowest_plasmon_eV": 15.26, "interband_onset_eV": null, "reflectance_percent": {"450 nm": 59, "550 nm": 57, "633 nm": 59, "650 nm": 59}, "permittivity_at_633_nm": {"ε1": 2.4, "ε2": 31}, "interband_ε2": {"0.5 eV": 56, "0.75 eV": 36, "1 eV": 29, "1.25 eV": 34, "1.5 eV": 36, "2 eV": 30, "3 eV": 17, "5 eV": 7.9}, "colour_CIELAB": {"L*": 81, "a*": 1, "b*": -1, "C*": 2}, "sunlight_absorbed_by_an_opaque_piece_percent": 41, "daylight_through_a_10_nm_film_percent": 16, "width_of_hyperbolic_range_eV": 0.0, "absorption_of_a_small_sphere_in_water_um2_per_um3": {"400 to 700 nm": 11, "700 to 1350 nm": 3.3}, "mean_interband_ε2_from_800_to_2500_nm": 36}, "ground_state": {"method": "r²SCAN", "program": "dft", "energy_above_hull_meV_per_atom": 55, "magnetic_order": "none"}, "notes_on_the_results": {"notes": ["The free electrons' plasma energy is 2.14 eV (2.2 across c and 2.1 along c). The mean ε₁ first rises through zero at 0.57 eV, but with an ε₂ of 48 that is too damped to count as a plasmon. The lowest zero that is sharp, or has little loss, is the plasmon at 15.26 eV.", "The mean ε₂ of the transitions between bands is already over 1 at 0.3 eV, the lowest energy that is looked at, so no onset is given. A clear window, in which it stays under 1 just above the plasmon, is looked for only where the plasmon lies under 5 eV.", "At 633 nm, by axis, ε is 3.8 + 37i across c and −0.33 + 18i along c. Depending on the polarisation, it reflects 62% across c and 52% along c, a contrast of 9 points by the unrounded values.", "The absorption of a small sphere of it in water has no strong, clear peak between 0.5 and 5 eV, but rises to 67 μm² per μm³ by 5 eV. The sphere's plasmon needs ε₁ near −3.5 and a small ε₂.", "From 2.06 eV to 3.12 eV, ε₁ is negative for one polarisation and positive for another, and that is the widest of several such stretches. But to count as hyperbolic it has to be larger in size than ε₂ in both, and no such range is 0.05 eV wide. Within that stretch it comes nearest at 2.48 eV, where ε is −4.0 + 27i across c and 2.9 + 20i along c."]}, "run_times": {"this_property": ["r²SCAN single point with independent-particle optics (19 atoms, 6×6×6 k-mesh, 270 bands, k·p interpolation between the k-points): 83 s on 16 vCPUs (Intel Xeon)."]}}